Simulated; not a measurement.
{"formula": "Fr2MoCl6", "space_group": "Fm-3m", "property": "refractive index and optical absorption", "method": {"name": "r²SCAN+U+rVV10 by independent particles, moved to HSE06's gap, without excitons, local fields, phonons or spin–orbit coupling", "program": "dft", "known_error": "We have no test on magnets, and in our tests on 54 other crystals with direct gaps over 1.2 eV, it missed the refractive index measured below the gap by 3% on average."}, "notes": ["In a magnet one shift for all transitions is crude, and those within an ion's own shell, which colour many such crystals, are missing. Its magnetic order, with its orbitals, has less symmetry than the given structure, and so adds to any difference between polarisations. Domains, or warmth, would average that part out.", "Spin–orbit coupling, which is left out, may change the gap and this spectrum.", "The onsets share the error of HSE06's gap. In our one test on a magnet of a 4d or 5d metal HSE06's gap was about 2 eV wider than the measured one, and in 44 magnetic insulators of 3d metals it missed by 0.7 eV on average.", "The remaining notes are on the crystal's structure and ground state.", "Nearly all the compounds of Fr from which the hull is built are copies of like elements' compounds, so a missing competing phase is likelier than usual.", "r²SCAN+U+rVV10 can choose the wrong magnetic order, or give one to a crystal that really has none."], "caution": "Some of these results are doubtful; see the notes after them.", "values": {"refractive_index_at_long_wavelengths": 1.92, "electronic_permittivity": 3.69, "refractive_index_at_589_nm": 1.98, "abbe_number": null, "onset_of_direct_absorption_at_1_per_μm_eV": 1.66, "onset_above_band_gap_eV": 0.13, "onset_of_direct_absorption_at_10_per_μm_eV": 3.02, "direct_absorption_at_589_nm_per_μm": 0, "efficiency_of_an_ideal_solar_cell_0.5_μm_thick_by_direct_absorption_percent": 15.8}, "structure": {"cell": {"a": 10.351}, "sites": [["Fr", "8c", 0.25, 0.25, 0.25], ["Mo", "4a", 0, 0, 0], ["Cl", "24e", 0.2323, 0, 0]], "relaxed_in": "r²SCAN+U+rVV10 (U = 2.7 eV on Mo)", "starting_structure": "a guess, made by putting other elements into another crystal's structure, with its cell estimated from like compounds, by learned potentials and a fit to DFT's volumes"}, "ground_state": {"method": "r²SCAN+U+rVV10", "program": "dft", "energy_above_hull_meV_per_atom": 0, "magnetic_order": "ferromagnetic", "kind_of_order_is_decided_in_this_method": false}, "notes_on_the_results": {"notes": ["Every transition is moved up by 0.28 eV, which makes the least direct gap 1.64 eV, as in HSE06. The band gap in HSE06 is 1.53 eV, and without phonons nothing is absorbed between the two.", "The transition across r²SCAN+U+rVV10's least direct gap, at L, is forbidden or nearly so: its Kane energy 2|p|²/m is under 0.01 eV. No transition at that point up to 3.0 eV higher has a mean Kane energy of 1 eV.", "The polarisations' onsets lie close together: their spread, from where one reaches 1 per μm to where all do, is 0.05 eV.", "Up to 9 eV, the mean ε₂, smoothed by 0.1 eV, has 8 peaks, of which the lowest in energy and the most prominent are 0.41 at 1.8 eV, 1.7 at 3.1 eV, 3.3 at 5.3 eV and 2.9 at 7.1 eV.", "The mean index rises by 0.2765 from 656 to 486 nm, for an Abbe number of 3.6, which doesn't count, since the crystal absorbs at or near those wavelengths.", "Sunlight (AM1.5G) offers 28.0 mA/cm² above the band gap of 1.53 eV, of which a film 500 nm thick on a mirror, with no reflection at its front, absorbs 14.1 by direct transitions. With only the radiative loss of a perfect absorber with that gap, a film's efficiency would be 15.8%.", "The order of its spins splits polarisations that the given structure makes alike, so the spread of the onsets is unsure, and the birefringence may owe something to that order.", "The remaining notes are on the crystal's structure and ground state.", "The magnetic order is undecided, since the lowest states are too close to rank with confidence. The spins lie 7.3 Å or more apart and hardly couple, so they would be paramagnetic at all but the lowest temperatures.", "The gap depends on the order: in r²SCAN+U+rVV10 and on the same k-points, another state, with opposed spins and no net moment, has a gap that is 0.11 eV wider.", "The gap in r²SCAN+U+rVV10 may be too narrow, but a U on Mo or W can also open a gap in a crystal that is really a metal."]}, "run_times": {"this_property": ["HSE06 single point with band energies, 2 runs (9 atoms, 3×3×3 k-mesh, bands at 3 k-points, spin-polarised): 13 to 23 s each on 16 vCPUs.", "PBEsol+U single point, 2 runs (9 atoms, 2×2×2 k-mesh, spin-polarised): 5 to 10 s each on 4 vCPUs.", "PBEsol+U search for the lowest filling of the orbitals (9 atoms, 2×2×2 k-mesh, spin-polarised, light settings): 23 s on 4 vCPUs (AMD EPYC).", "r²SCAN+U+rVV10 single point with independent-particle optics, 2 runs (9 atoms, 6×6×6 k-mesh, spin-polarised): 25 s (1 k-point for the optics, 20 empty bands) and 4.5 min (54 empty bands, k·p interpolation between the k-points) on 16 vCPUs.", "Together these used 91 vCPU-minutes."]}}